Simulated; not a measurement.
{"formula": "CdInSbTe", "space_group": "R3m", "property": "point defect", "of": {"defect": "Cd vacancy"}, "method": {"name": "DD-RSH-CAM supercell at one k-point, with the atoms held where r²SCAN+rVV10 left them after a search in PBEsol, and corrected for its size", "program": "VASP 6.6.1, with our DFT code for the band gap and the permittivities, and pydefect 0.10.1 for the correction", "known_error": "This sort of defect wasn't checked systematically, but donors' levels deeper than 0.1 eV were 0.4 eV from measured ones on average, and anion vacancies' 0.2 eV."}, "notes": ["At a charge of 0 or above, the vacancy's holes can bond the anions around it in many ways. So further starting structures brought those anions together, or moved one towards the empty site. The most promising new structures, if any, were also relaxed in r²SCAN+rVV10, and count where it finds them clearly lower. A still lower one isn't ruled out.", "The remaining notes are on the crystal's structure and ground state.", "The ground state's two gaps alone don't show whether spin–orbit coupling has inverted the bands.", "Without spin–orbit coupling, a narrow gap in r²SCAN+rVV10 of a compound of Sb, Te, Hg or Tl can be too wide as well as too narrow.", "With spin–orbit coupling a gap in r²SCAN+rVV10 is usually too narrow, unless the bands are inverted, so it needn't be nearer the real one than the gap without."], "caution": "Some of these results are doubtful; see the notes after them.", "values": {"host_band_gap_eV": 0.98, "stable_charges": [0, -1, -2], "further_charges_may_be_stable": true, "transition_levels": [{"charges": "0/-1", "above_valence_band_eV": null, "below_conduction_band_eV": null}, {"charges": "-1/-2", "above_valence_band_eV": 0.49, "below_conduction_band_eV": 0.49}]}, "structure": {"cell": {"a": 4.605, "c": 22.666}, "sites": [["Cd", "3a", 0, 0, 0], ["In", "3a", 0, 0, 0.4961], ["Sb", "3a", 0, 0, 0.123], ["Te", "3a", 0, 0, 0.6217]], "relaxed_in": "r²SCAN+rVV10", "starting_structure": "a calculated one, made by putting other elements into a structure from the Materials Project or the Crystallography Open Database and relaxing it with the learned potential PET-OMat"}, "ground_state": {"method": "r²SCAN+rVV10", "program": "our DFT code", "energy_above_hull_meV_per_atom": 17, "magnetic_order": "none"}, "notes_on_the_results": {"notes": ["Charges from +2 to −2 were calculated, in a supercell of 48 atoms whose images lie 12.2 Å apart. There, at one mean-value k-point, away from Γ, VASP relaxed 14 defect structures with PBEsol, and then, with r²SCAN+rVV10, the best at each charge that the defect held. A relaxation stops, often at its first step in the second functional, once it is predicted to gain under 4 meV more in the first or 8 meV in the second, and that gain is counted. One that runs out of steps may have up to 50 meV left. The size correction (after Kumagai and Oba) uses a static permittivity of 13.3 to 13.8 by axis. Across a direct gap of only 0.54 eV that permittivity may be too large, and so the correction too small.", "VASP then ran DD-RSH-CAM on two of the defect's structures and on the perfect cell, with the atoms held. Those are the states that were stable in r²SCAN or might become so, and the hybrid hasn't tested any other charge. The valence-band top is the perfect cell's highest level, moved by r²SCAN's step from its k-point to the true top, and the gap of 1.0 eV is DD-RSH-CAM's by our DFT code. These values leave out spin–orbit coupling, which narrows the ground state's gap by 0.23 eV. DD-RSH-CAM's share of exact exchange falls from 100% at short range to 9% at long range, which is the inverse of the crystal's electronic permittivity, and is half way between at 0.4 Å.", "As the Fermi level rises through the gap, the defect's charge goes from 0 to −1, then −2. (0/−1) isn't settled: at a charge of 0, a further hole may well be held like the one before it, but this method can't show by how much. (−1/−2) lies 0.49 eV above the valence-band top and 0.49 eV below the conduction-band bottom. It isn't known whether the defect can turn positive.", "Counting from the valence-band top, the study from r²SCAN+rVV10's energies, in HSE06's gap of 0.8 eV, has (0/−1) not settled; (−1/−2) at 0.42 eV. That puts (−1/−2) 0.40 eV below HSE06's conduction-band bottom. That study's energy at a charge of −1 isn't plain r²SCAN's, whose self-interaction tends to spread a carrier. The trapped hole's energy is taken from its orbital, as calculated in the same structure without that carrier.", "At a charge of −2, its nearest Sb (at first 2.79 Å away) moves about 0.4 Å inwards, and its 3 nearest Te (at first 2.85 Å away) move about 0.3 Å inwards. At a charge of −1, with one unpaired electron and 56% of the atoms' spin on one Sb, its nearest Sb (at first 2.79 Å away) moves about 0.05 Å outwards, and its 3 nearest Te (at first 2.85 Å away) move about 0.3 Å inwards.", "At a charge of −1 a carrier has a wide orbital, which in so small a cell gains up to 0.14 eV too much by exchange with itself, so it may be bound that much less. With self-interaction taken out, the study in r²SCAN traps a hole 0.42 eV from the valence-band top, at a charge of −1. Methods can differ by half an eV or more on such a carrier, even on one structure."]}, "run_times": {"this_property": ["Our DFT code, r²SCAN DFPT permittivity and Born charges with their ground state (4 atoms, 256 k-points, further k-points of its own for the field's response): 3.6 min on 4 vCPUs (Intel Xeon Platinum 8259CL).", "Our DFT code, RPA@r²SCAN dielectric matrix at one q-point with its ground state (4 atoms, 4 k-points, 1,245 empty bands, 150 eV screening cutoff): 9 s on 16 vCPUs (AMD EPYC).", "Our DFT code, DD-RSH-CAM single point (4 atoms, 108 k-points): 19 s on 16 vCPUs (AMD EPYC).", "Our DFT code, r²SCAN single point, 2 runs (4 atoms): 4 s (64 k-points) and 8 s (256 k-points) on 4 vCPUs (Intel Xeon 6975P-C).", "Our DFT code, r²SCAN single point with band energies, 3 runs (4 atoms, 196 k-points): from 5 s (bands at 3 k-points) to 24 s (bands at 98 k-points) on 4 vCPUs, summing to 34 s.", "Our DFT code, HSE06 single point (4 atoms, 108 k-points): 27 s on 16 vCPUs (AMD EPYC).", "Our DFT code, r²SCAN DFPT Γ-point phonons, permittivity and Born charges with their ground state (4 atoms, 256 k-points, further k-points of its own for the field's response): 2.1 min on 4 vCPUs (Intel Xeon 6975P-C).", "pydefect, finite-size charge corrections, 15 runs: 2 to 3 s each on 4 vCPUs, summing to 35 s.", "Its runs, timed or not, include those on the perfect crystal, and the semilocal search for the defect's structures."]}}